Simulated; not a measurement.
{"formula": "La2GeSi3", "space_group": "Fmmm", "property": "Bader charges", "method": {"name": "r²SCAN, with Bader's analysis of the density", "program": "our DFT code", "known_error": "In our tests on over 100 crystals, our DFT code's and VASP's mean charges of an element differed by 0.01 e in the median, and by about 0.3 e at most, in perchlorates, where our DFT code's match a calculation with all the electrons."}, "notes": ["A Bader charge is not an oxidation state: in a salt it's usually smaller, and in an alloy it also counts how the atoms share the space.", "Our own script averages the atoms' charges, and gives any maximum of the density on a bond between two like atoms of a non-metal or metalloid to those atoms.", "Electrons between the atoms, as in an electride, count as an atom's unless the density has a maximum there."], "caution": "The crystal's structure or ground state is in some doubt; see the notes after the results.", "values": {"mean_charges_e": {"La": 1.44, "Ge": -0.87, "Si": -0.67}, "mean_basin_volumes_Å3": {"La": 22.7, "Ge": 23.4, "Si": 21.7}}, "structure": {"cell": {"a": 8.495, "b": 8.783, "c": 14.355}, "sites": [["La", "8f", 0.25, 0.25, 0.25], ["La", "8h", 0, 0.2482, 0], ["Ge", "8i", 0, 0, 0.3345], ["Si", "8i", 0, 0, 0.1625], ["Si", "16n", 0.2436, 0, 0.082]], "relaxed_in": "r²SCAN", "starting_structure": "a calculated one from the Alexandria database"}, "ground_state": {"method": "r²SCAN", "program": "our DFT code", "energy_above_hull_meV_per_atom": 51, "magnetic_order": "none"}, "notes_on_the_results": {"notes": ["The remaining notes are on the crystal's structure and ground state.", "Another structure of this formula, one from OQMD in space group Imm2, lies 36 meV per atom below the crystal."]}, "run_times": {"this_property": ["Our DFT code, r²SCAN single point with Bader charges (12 atoms, 360 k-points): 17 s on 16 vCPUs (Intel Xeon)."]}}